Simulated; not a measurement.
{"material": "amorphous SiO₂/largely crystalline HfO₂ with an oxide layer of 75% Zr and 25% Na", "family": "dipole layers between amorphous silica and largely crystalline hafnia", "design": {"dopant": "Zr", "codopant": "Na", "share": 25}, "added_cations_1e14_per_cm2": {"Na": 1.81, "Zr": 5.44}, "method": "Learned potentials made this structure. NEP89 quenched the two films, and PET-MAD relaxed them, and then, with every mass set to 25 u, melted the middle of the stack at 5000 K, held it at 3200 K for 4.5 ps, cooled it to 1400 K in 9 ps and then to 100 K, and relaxed it. r²SCAN at 500 eV (PAW, Γ point, dipole correction) then relaxed it for up to 12 steps, towards 0.12 eV/Å. Atoms tagged 0 stayed where the potentials put them, and those tagged 2 moved as one body. The undoped stacks' and crystalline oxides' values were calculated beforehand in the DFT code, with the same PAW files. A threshold shift is the vacuum step of a blank, which is the same stack with a layer of HfO₂, less this stack's.", "check_against_measurements": "This method missed its check: for six elements, differences between mean shifts were 0.32 V off, where 0.25 was allowed and predicting no change gives 0.44. That supports a large change's direction, and not its size. The other quantities are unchecked. No measured shift was compared for Na. No measured shift was compared for Zr.", "limits": "There is no silicon channel, gate metal or fixed charge, and the layer was put at the interface by hand. The potentials have no explicit long-range electrostatics. PET-MAD's energies favour large dipoles more than r²SCAN's do, so it probably exaggerates differences between layers. The slab's free faces can set its gap. The melt's height is fixed by an assumed volume for each oxide, which the added thickness mostly repeats.", "note": "This is one small glass. Its step scatters from glass to glass by 0.6 to 1.2 V, depending on the layer, so only the mean of many is a prediction. A state's shares are as the DFT code divides it among the atoms, and another division would give other shares.", "zero_of_the_shifts": "The blank only adds HfO₂ to HfO₂, which should shift nothing, yet its vacuum step lies 0.26 ± 0.05 V from that of the stack with no layer, for an unknown cause. So the zero of these shifts is unsure by about that much, and those from the blank were mostly more negative than the measured ones.", "threshold_shift_of_all_cells_V": {"mean": -0.462, "standard_error": 0.076, "cells": 128, "mean_from_the_stack_with_no_layer": -0.198}, "r2SCAN": {"vacuum_step_hafnia_less_silica_eV": -0.273, "slab_gap_eV": 3.505, "highest_filled_state_shares": {"Si": 0.0, "O": 0.95, "Hf": 0.05, "Na": 0.0, "Zr": 0.0}, "lowest_empty_state_shares": {"Si": 0.4, "O": 0.57, "Hf": 0.0, "Na": 0.02, "Zr": 0.01}, "threshold_shift_V": -1.255, "largest_force_left_eV_per_angstrom": 0.073, "dopants": {"Na": {"effective_coordination_number": 3.08, "oxygen_bond_angstrom": 2.336, "share_of_its_oxygens_on_Si": 0.83, "share_of_its_oxygens_on_Hf": 0.0}, "Zr": {"effective_coordination_number": 4.9, "oxygen_bond_angstrom": 2.043, "share_of_its_oxygens_on_Si": 0.43, "share_of_its_oxygens_on_Hf": 0.43}}, "Si_O_Si_bridges": 41, "oxygens_on_one_Si": 14, "O_O_bonds": 0}, "structure_from_the_learned_potentials": {"cell_angstrom": [10.5, 10.5, 29.0], "elements": "Si O O O O O O O O O Si O Si O O Si Si Si O O O O Si O O O O O Si O O Si O O O Si Si O O O O O O O O Si O Si O O Si Si Si O Si Si Si Si O O Si O O Si O O O Si O O Si O O O Hf Hf Hf O O Hf Hf O O O O Hf O O O Hf O O Hf O O O Hf O O Hf Hf Hf O Hf O O O O Hf O Hf O O O Hf Hf O O O O Hf O Hf O Hf O O O O Hf O O O O O O O Hf O O O O Hf Hf O O O Na O O Zr O Zr O O Na O Zr O Zr Zr O O Zr O", "tags": "101111111000101100001001001001001111110001001000101111111000110011000111211211111111222211121212121221211221222221112122212122121222112111211222111111111111111111111", "positions_angstrom": [[9.109, 5.793, 12.988], [1.604, 3.578, 8.718], [9.07, 1.69, 9.633], [2.453, 5.289, 10.445], [10.498, 6.05, 16.244], [8.075, 9.81, 10.096], [6.77, 0.751, 11.927], [7.549, 5.445, 12.454], [3.921, 1.708, 12.718], [5.848, 6.997, 9.081], [1.526, 3.075, 7.185], [8.261, 9.441, 5.454], [9.111, 2.896, 10.715], [1.726, 1.472, 7.12], [10.033, 6.222, 11.685], [10.027, 6.795, 10.171], [8.939, 3.014, 6.1], [4.393, 4.19, 7.127], [9.164, 0.213, 7.577], [5.529, 4.785, 6.069], [5.529, 9.263, 10.54], [5.599, 0.946, 6.283], [9.341, 0.075, 5.96], [6.739, 2.554, 14.092], [7.541, 5.536, 7.638], [2.897, 3.779, 6.522], [3.882, 3.301, 10.641], [0.413, 10.182, 5.698], [8.28, 0.438, 8.898], [1.333, 7.826, 17.958], [4.138, 5.215, 8.36], [7.196, 8.347, 6.086], [0.151, 5.659, 9.204], [7.147, 8.832, 12.577], [2.031, 10.11, 10.532], [7.613, 1.617, 13.068], [1.836, 8.962, 9.479], [6.066, 3.223, 11.89], [1.435, 9.415, 7.938], [3.192, 10.084, 6.049], [8.231, 4.339, 5.397], [8.781, 2.355, 12.203], [5.116, 2.912, 7.823], [6.744, 0.899, 8.612], [8.462, 6.968, 9.772], [7.1, 5.345, 6.079], [7.702, 2.66, 7.124], [7.386, 6.855, 8.582], [3.298, 8.055, 9.387], [7.171, 6.848, 5.399], [1.081, 4.532, 9.887], [3.988, 4.834, 9.984], [4.463, 3.135, 12.212], [7.949, 4.018, 10.325], [4.847, 8.527, 9.265], [6.472, 8.811, 14.089], [6.912, 9.78, 11.278], [1.708, 10.411, 6.681], [7.702, 8.119, 7.616], [9.097, 1.572, 5.308], [6.769, 4.565, 11.328], [2.828, 1.26, 15.567], [4.488, 10.1, 8.278], [6.295, 1.896, 7.421], [0.533, 8.066, 10.038], [0.105, 3.577, 10.787], [5.653, 8.899, 6.104], [4.717, 10.113, 6.669], [10.487, 3.394, 6.611], [5.405, 5.313, 10.721], [1.817, 1.695, 16.739], [5.648, 10.206, 14.454], [4.722, 5.882, 23.691], [1.446, 5.979, 20.024], [5.475, 5.821, 18.184], [6.161, 9.385, 22.165], [10.239, 9.461, 18.07], [6.433, 2.379, 19.979], [2.848, 2.245, 17.89], [7.717, 0.579, 19.497], [2.445, 7.872, 19.626], [8.286, 0.614, 14.163], [3.824, 2.089, 19.999], [6.463, 5.912, 19.963], [2.28, 5.884, 23.64], [0.91, 2.384, 22.159], [9.973, 9.384, 23.691], [5.046, 0.635, 21.873], [6.638, 4.046, 17.976], [5.114, 2.499, 18.448], [9.192, 7.627, 17.949], [10.295, 7.634, 21.877], [5.105, 9.103, 18.22], [5.047, 7.633, 21.878], [1.45, 4.564, 17.951], [10.296, 4.135, 21.875], [7.411, 0.826, 15.965], [2.28, 2.384, 23.633], [9.066, 5.901, 19.864], [8.827, 4.132, 23.268], [6.164, 2.384, 22.17], [8.097, 3.98, 19.51], [9.973, 5.883, 23.691], [7.842, 7.608, 19.592], [2.608, 6.688, 15.045], [5.046, 4.133, 21.877], [2.322, 0.632, 21.678], [2.397, 9.411, 14.091], [0.912, 5.885, 22.165], [2.28, 9.388, 23.638], [3.574, 4.131, 23.265], [7.531, 2.386, 23.647], [7.574, 4.129, 21.684], [5.696, 2.17, 16.432], [2.389, 3.913, 19.5], [0.061, 5.938, 18.362], [7.574, 0.639, 21.684], [8.63, 0.161, 17.461], [7.573, 7.634, 21.683], [4.721, 9.383, 23.689], [3.574, 0.632, 23.263], [8.937, 9.427, 19.703], [6.161, 5.882, 22.167], [8.88, 2.171, 19.546], [3.575, 7.632, 23.267], [7.531, 9.387, 23.638], [6.373, 9.222, 20.016], [2.324, 4.135, 21.679], [3.61, 9.632, 19.455], [8.826, 7.633, 23.267], [9.975, 2.382, 23.688], [10.295, 0.633, 21.873], [9.338, 4.371, 17.922], [5.438, 7.549, 14.036], [4.722, 2.381, 23.692], [1.147, 2.377, 20.059], [8.336, 2.648, 16.129], [2.345, 0.801, 19.568], [7.531, 5.885, 23.64], [1.09, 9.486, 19.958], [3.776, 9.102, 16.632], [2.324, 7.633, 21.683], [0.911, 9.384, 22.163], [8.827, 0.633, 23.268], [7.449, 8.811, 15.391], [4.232, 4.37, 18.815], [9.704, 4.578, 13.868], [3.44, 1.176, 9.948], [5.131, 5.289, 16.084], [7.942, 5.45, 15.78], [9.892, 4.106, 15.892], [4.076, 7.186, 18.712], [2.042, 8.386, 15.875], [6.071, 0.429, 18.091], [9.112, 7.164, 13.835], [0.797, 9.35, 12.328], [1.248, 0.401, 17.649], [4.288, 6.0, 14.435], [0.693, 2.6, 16.089], [8.914, 7.342, 15.794], [3.743, 0.328, 14.196], [0.002, 8.872, 16.026], [6.528, 7.607, 17.913], [6.71, 3.82, 15.711], [4.123, 4.376, 13.222]]}, "structure_after_r2SCAN": {"cell_angstrom": [10.5, 10.5, 29.0], "elements": "Si O O O O O O O O O Si O Si O O Si Si Si O O O O Si O O O O O Si O O Si O O O Si Si O O O O O O O O Si O Si O O Si Si Si O Si Si Si Si O O Si O O Si O O O Si O O Si O O O Hf Hf Hf O O Hf Hf O O O O Hf O O O Hf O O Hf O O O Hf O O Hf Hf Hf O Hf O O O O Hf O Hf O O O Hf Hf O O O O Hf O Hf O Hf O O O O Hf O O O O O O O Hf O O O O Hf Hf O O O Na O O Zr O Zr O O Na O Zr O Zr Zr O O Zr O", "tags": "101111111000101100001001001001001111110001001000101111111000110011000111211211111111222211121212121221211221222221112122212122121222112111211222111111111111111111111", "positions_angstrom": [[9.121, 5.69, 12.876], [1.604, 3.578, 8.718], [9.109, 1.66, 9.6], [2.456, 5.279, 10.446], [10.453, 5.921, 16.044], [8.085, 9.745, 10.015], [6.807, 0.686, 11.794], [7.555, 5.336, 12.364], [3.966, 1.538, 12.491], [5.848, 6.997, 9.081], [1.526, 3.075, 7.185], [8.261, 9.441, 5.454], [9.13, 2.882, 10.659], [1.726, 1.472, 7.12], [10.069, 6.117, 11.589], [10.041, 6.768, 10.117], [8.939, 3.014, 6.1], [4.393, 4.19, 7.127], [9.164, 0.213, 7.577], [5.529, 4.785, 6.069], [5.504, 9.248, 10.51], [5.599, 0.946, 6.283], [9.341, 0.075, 5.96], [6.718, 2.465, 13.891], [7.541, 5.536, 7.638], [2.897, 3.779, 6.522], [3.86, 3.248, 10.529], [0.413, 10.182, 5.698], [8.28, 0.438, 8.898], [1.317, 7.662, 17.711], [4.138, 5.215, 8.36], [7.196, 8.347, 6.086], [0.18, 5.658, 9.131], [7.175, 8.725, 12.449], [2.032, 10.078, 10.534], [7.642, 1.521, 12.944], [1.832, 8.945, 9.472], [6.071, 3.108, 11.681], [1.435, 9.415, 7.938], [3.192, 10.084, 6.049], [8.231, 4.339, 5.397], [8.805, 2.308, 12.126], [5.116, 2.912, 7.823], [6.744, 0.899, 8.612], [8.471, 6.948, 9.754], [7.1, 5.345, 6.079], [7.702, 2.66, 7.124], [7.386, 6.855, 8.582], [3.286, 8.035, 9.358], [7.171, 6.848, 5.399], [1.082, 4.539, 9.874], [3.976, 4.801, 9.966], [4.486, 2.999, 12.07], [7.97, 3.982, 10.221], [4.832, 8.503, 9.246], [6.448, 8.694, 13.932], [6.929, 9.706, 11.194], [1.708, 10.411, 6.681], [7.702, 8.119, 7.616], [9.097, 1.572, 5.308], [6.769, 4.487, 11.227], [2.798, 1.151, 15.27], [4.488, 10.1, 8.278], [6.295, 1.896, 7.421], [0.522, 8.055, 10.007], [0.109, 3.568, 10.749], [5.653, 8.899, 6.104], [4.717, 10.113, 6.669], [10.487, 3.394, 6.611], [5.399, 5.276, 10.689], [1.788, 1.518, 16.465], [5.648, 10.106, 14.247], [4.68, 5.717, 23.418], [1.446, 5.808, 19.739], [5.427, 5.678, 17.928], [6.118, 9.22, 21.891], [10.213, 9.322, 17.846], [6.379, 2.21, 19.702], [2.816, 2.075, 17.614], [7.693, 0.439, 19.242], [2.432, 7.731, 19.361], [8.295, 0.5, 14.016], [3.771, 1.962, 19.738], [6.423, 5.742, 19.697], [2.238, 5.719, 23.366], [0.868, 2.219, 21.886], [9.93, 9.219, 23.417], [5.004, 0.47, 21.6], [6.581, 3.904, 17.728], [5.055, 2.372, 18.184], [9.171, 7.495, 17.744], [10.252, 7.469, 21.603], [5.088, 8.955, 17.934], [5.005, 7.468, 21.604], [1.318, 4.337, 17.672], [10.254, 3.97, 21.602], [7.369, 0.7, 15.799], [2.238, 2.22, 23.359], [9.034, 5.767, 19.647], [8.784, 3.968, 22.995], [6.121, 2.219, 21.896], [8.033, 3.845, 19.271], [9.93, 5.718, 23.417], [7.802, 7.465, 19.341], [2.56, 6.546, 14.843], [5.004, 3.968, 21.603], [2.28, 0.467, 21.404], [2.339, 9.259, 13.858], [0.869, 5.72, 21.891], [2.238, 9.223, 23.364], [3.532, 3.967, 22.992], [7.489, 2.222, 23.373], [7.532, 3.964, 21.41], [5.646, 2.038, 16.193], [2.324, 3.754, 19.223], [0.026, 5.798, 18.145], [7.532, 0.474, 21.411], [8.632, 0.039, 17.255], [7.531, 7.469, 21.41], [4.679, 9.218, 23.415], [3.532, 0.467, 22.989], [8.898, 9.282, 19.479], [6.118, 5.718, 21.893], [8.83, 2.044, 19.314], [3.533, 7.467, 22.993], [7.488, 9.222, 23.364], [6.322, 9.065, 19.736], [2.282, 3.97, 21.405], [3.582, 9.486, 19.152], [8.783, 7.468, 22.994], [9.932, 2.218, 23.415], [10.252, 0.468, 21.599], [9.255, 4.257, 17.7], [5.39, 7.459, 13.841], [4.679, 2.216, 23.418], [1.104, 2.202, 19.78], [8.292, 2.521, 15.934], [2.325, 0.647, 19.301], [7.489, 5.72, 23.366], [1.059, 9.328, 19.686], [3.746, 8.995, 16.34], [2.281, 7.468, 21.409], [0.869, 9.219, 21.89], [8.784, 0.468, 22.994], [7.398, 8.69, 15.244], [4.151, 4.23, 18.5], [9.736, 4.47, 13.721], [3.559, 1.046, 10.038], [5.112, 5.185, 15.845], [7.912, 5.324, 15.564], [9.894, 3.948, 15.732], [4.054, 7.056, 18.433], [1.977, 8.25, 15.646], [6.08, 0.26, 17.781], [9.095, 7.083, 13.674], [0.653, 9.422, 12.27], [1.255, 0.21, 17.364], [4.241, 5.89, 14.227], [0.626, 2.38, 15.827], [8.852, 7.195, 15.626], [3.72, 0.136, 13.969], [-0.046, 8.726, 15.809], [6.51, 7.444, 17.644], [6.682, 3.699, 15.508], [4.145, 4.213, 13.096]]}, "run_times": ["melt and quench of 2 cells with the learned potential PET-MAD, 64 runs (165 atoms): 2,110 to 6,546 s each on 4 vCPUs (AMD EPYC, Intel Xeon).", "r²SCAN relaxation, 128 runs (165 atoms): 109 to 1,124 s each on 16 vCPUs (AMD EPYC, Intel Xeon).", "HSE06 single point, 4 runs (165 atoms): 453 to 757 s each on 16 vCPUs (AMD EPYC)."]}